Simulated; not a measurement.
{"formula": "Sr3B2S6", "space_group": "C2/c", "property": "point defect", "of": {"defect": "Mn on Sr's site", "site": ["Sr", "8f", 0.1628, 0.4862, 0.5868]}, "method": {"name": "HSE06 supercell at one k-point, with the atoms held where r²SCAN left them after a search in PBEsol, and corrected for its size", "program": "VASP 6.6.1, with our DFT code for the band gap and the permittivities, and pydefect 0.10.1 for the correction", "known_error": "Twelve levels of V to Ni in five semiconductors, none an oxide or halide, lay 0.2 eV too near the valence band on average and up to 0.75."}, "notes": ["Where Mn has a partly filled d or f shell, its levels are less sure, since its structures and spins come from semilocal functionals, and a hybrid too can misplace such a shell.", "Only the nearest neighbours are listed, so longer bonds may be left out.", "The remaining notes are on the crystal's structure and ground state.", "The gap in r²SCAN is typically 20 to 30% too narrow, by our tests."], "caution": "Some of these results are doubtful; see the notes after them.", "structure": {"cell": {"a": 10.241, "b": 6.646, "c": 15.512, "beta": 102.3}, "sites": [["Sr", "4e", 0, 0.0192, 0.25], ["Sr", "8f", 0.1628, 0.4862, 0.5868], ["B", "8f", 0.1386, 0.3967, 0.8649], ["S", "8f", 0.0744, 0.2027, 0.9294], ["S", "8f", 0.111, 0.3416, 0.3923], ["S", "8f", 0.2218, 0.3069, 0.7801]], "relaxed_in": "r²SCAN", "starting_structure": "a measured one from the Crystallography Open Database"}, "values": {"host_band_gap_eV": 3.3, "stable_charges": [1, 0, -1], "transition_levels": [{"charges": "+1/0", "above_valence_band_eV": 0.18, "below_conduction_band_eV": 3.12}, {"charges": "0/-1", "above_valence_band_eV": 2.61, "below_conduction_band_eV": 0.69}]}, "ground_state": {"method": "r²SCAN", "program": "our DFT code", "energy_above_hull_meV_per_atom": 0, "magnetic_order": "none"}, "notes_on_the_results": {"notes": ["Charges from +3 to −3 were calculated, in a supercell of 66 atoms whose images lie 10.2 Å apart. There, at one mean-value k-point, away from Γ, VASP relaxed 46 defect structures with PBEsol, and then, with r²SCAN, the best at each charge that the defect held. A relaxation stops, often at its first step in the second functional, once it is predicted to gain under 4 meV more in the first or 8 meV in the second, and that gain is counted. One that runs out of steps may have up to 50 meV left. The size correction (after Kumagai and Oba) uses a static permittivity of 8.8 to 9.2 by axis. Of two sites it is on the one that is lowest at a charge of +3, by 0.18 eV in PBEsol. Its other charges were started only there, and on another site its levels may differ.", "VASP then ran HSE06 on seven of the defect's structures and on the perfect cell, with the atoms held. Those are the states that were stable in r²SCAN or might become so, with any other spin that lay lowest in PBEsol but that neither of the two could hold, and the hybrid hasn't tested any other charge. The valence-band top is the perfect cell's highest level, moved by r²SCAN's step from its k-point to the true top, and the gap of 3.3 eV is HSE06's by our DFT code.", "As the Fermi level rises through the gap, the defect's charge goes from +1 to 0, then −1. (+1/0) lies 0.18 eV above the valence-band top and 3.12 eV below the conduction-band bottom. (0/−1) lies 2.61 eV above the valence-band top and 0.69 eV below the conduction-band bottom.", "Counting from the valence-band top, the study from r²SCAN's energies, in the same gap, has (+1/0) at 0.52 eV; (0/−1) at 2.38 eV; (−1/−2) at 3.13 eV.", "At a charge of +1, with four unpaired electrons and 91% of the atoms' spin on one Mn, it has 6 S at 2.42 to 3.26 Å and 3 B at 2.88 to 3.50 Å, where Sr had 8 S at 3.03 to 3.18 Å and 3 B at 3.38 to 3.49 Å (of which 2 S are now 3.59 to 3.94 Å away), and lies 0.6 Å off the site, and 2 S atoms have moved 0.9 to 1.0 Å towards the defect's site. At a charge of 0, with five unpaired electrons and 98% of the atoms' spin on one Mn, it has 4 S at 2.47 to 2.56 Å and 2 B at 2.75 to 3.48 Å, where Sr had 8 S at 3.03 to 3.18 Å and 3 B at 3.38 to 3.49 Å (of which 1 B is now 4.29 Å away and 4 S are now 3.56 to 3.98 Å away), and lies 0.9 Å off the site. At a charge of −1, with four unpaired electrons and 95% of the atoms' spin on one Mn, it has 1 B at 2.21 Å and 4 S at 2.45 to 2.61 Å, where Sr had 8 S at 3.03 to 3.18 Å and 3 B at 3.38 to 3.49 Å (of which 2 B are now 3.81 to 4.79 Å away and 4 S are now 3.96 to 4.42 Å away), and lies 1.4 Å off the site.", "In HSE06 some of the charge is in a band at a charge of +3, so that state is left out.", "These further numbers aren't settled. A state at a charge of +2 isn't counted, since a carrier is held only weakly or loosely, and a distortion that wasn't calculated might trap it. If it is counted, then by HSE06's own states, at +3, +2, +1, 0, −1, −2 and −3, the uncounted state at a charge of +2 misses being stable by 0.28 eV. The energy of so spread a hole depends on the cell. At its one k-point, the perfect crystal's highest filled level lies 0.18 eV below the valence-band top, and the hole gains up to 0.08 eV by exchange with itself.", "HSE06 often makes so wide a gap too narrow, by a few tenths of an eV or, in the widest, by over 2 eV, so levels may lie further from one edge or both than is given, and one just inside the true gap may be missed."]}, "run_times": {"this_property": ["Our DFT code, r²SCAN single point (22 atoms, 24 k-points): 12 s on 4 vCPUs (AMD EPYC).", "Our DFT code, HSE06 single point with band energies (22 atoms, 30 k-points, bands at 4 k-points): 2.3 min on 32 vCPUs (AMD EPYC).", "Our DFT code, r²SCAN single point with band energies (22 atoms, 36 k-points, bands at 4 k-points): 18 s on 4 vCPUs (AMD EPYC).", "Our DFT code, r²SCAN DFPT Γ-point phonons, permittivity and Born charges with their ground state (22 atoms, 32 k-points, further k-points of its own for the field's response): 81 s on 16 vCPUs (AMD EPYC).", "pydefect, finite-size charge corrections, 55 runs: 2 to 3 s each on 4 vCPUs, summing to 2.2 min.", "Its runs, timed or not, include those on the perfect crystal, and the semilocal search for the defect's structures."]}}